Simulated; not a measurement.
{"formula": "Sr8Au3In4N5", "space_group": "Immm", "property": "Mössbauer parameters", "of": {"nucleus": "197Au"}, "method": {"name": "r²SCAN", "program": "dft", "known_error": "Those of linear gold(I) were 11 to 38% too small, and those of square-planar gold(III) up to 1.9 mm/s off, most of all where the measured one is near zero."}, "notes": ["Spin–orbit coupling is left out, which can move the gradients at and beside Au and In. In our tests it moved some heavy elements' by next to nothing, and Bi's in Bi₂Se₃ by over half.", "The line was fitted to shifts from −1.47 to +2.45 mm/s, so one outside that range may be further off."], "values": {"sites": {"Au1": {"isomer_shift_mm_per_s": null, "quadrupole_splitting_mm_per_s": -5.9, "Vzz_1e21_V_per_m2": -55.6, "asymmetry": 0.0, "Vzz_axis": "along a (towards a neighbouring N)"}, "Au2": {"isomer_shift_mm_per_s": null, "quadrupole_splitting_mm_per_s": -7.48, "Vzz_1e21_V_per_m2": -70.3, "asymmetry": 0.16, "Vzz_axis": "along b (towards a neighbouring N)"}}}, "structure": {"cell": {"a": 3.939, "b": 12.773, "c": 18.866}, "sites": [["Sr", "8l", 0, 0.3443, 0.4021], ["Sr", "8l", 0, 0.3511, 0.2117], ["Au", "2a", 0, 0, 0], ["Au", "4i", 0, 0, 0.1905], ["In", "4g", 0, 0.3544, 0], ["In", "4i", 0, 0, 0.417], ["N", "2b", 0, 0.5, 0.5], ["N", "8l", 0, 0.1628, 0.1929]], "relaxed_in": "r²SCAN", "starting_structure": "a calculated one from the Open Quantum Materials Database"}, "ground_state": {"method": "r²SCAN", "program": "dft", "energy_above_hull_meV_per_atom": 69, "magnetic_order": "none"}, "notes_on_the_results": {"notes": ["The parameters are for atoms at rest. Velocities are for the γ ray of 77.3 keV. The splitting has the sign of eQVzz, for the ground level's tabulated quadrupole moment Q of +547 mb (Stone, IAEA, INDC(NDS)-0833, 2021). A site's number counts its element's sites in the structure's order.", "At Au1 the isomer shift comes out as +4.06 mm/s.", "At Au2 the isomer shift comes out as +5.21 mm/s.", "By Löwdin's projections in the DFT code, Au1's d orbitals hold 9.41 electrons, and dxy + dx²−y² − (dxz + dyz)/2 − dz² is +0.39, with z along the axis of Vzz; Au2's d orbitals hold 9.45 electrons, and dxy + dx²−y² − (dxz + dyz)/2 − dz² is +0.32, with z along the axis of Vzz. These counts move charge from anions to cations, so they compare only between sites with like neighbours, and to about 0.03 electron. A positive imbalance makes Vzz more positive, but uneven p orbitals, which aren't counted, often outweigh it.", "The isomer shift is against a source in Pt, from the density at the nucleus by a straight line that is fitted to the measured shifts of 12 sites. It misses those by nearly a fifth of their range, so the shift isn't given as a value."]}, "run_times": {"this_property": ["r²SCAN single point with electric field gradients (20 atoms, 432 k-points): 2.7 min on 4 vCPUs (Intel Xeon).", "r²SCAN single point with electric field gradients on a coarser k-mesh as a check (20 atoms, 216 k-points): 1.9 min on 4 vCPUs (Intel Xeon).", "r²SCAN single point (20 atoms, 216 k-points): 15 s on 16 vCPUs (AMD EPYC).", "Together these used 22 vCPU-minutes."]}}